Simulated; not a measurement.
{"molecule": "Co(SiH3)(CO)4", "what": "How tetracarbonyl(silyl)cobalt ionises, takes up an electron and breaks into ions, in the gas", "formula": "C4H3CoO4Si", "ligands": {"SiH3": "silyl", "CO": "carbonyl"}, "about": "Each species is calculated as one molecule in vacuum, in its lowest form found. Molecules are chosen to fill series, and some have never been made.", "series": ["The ions of M(SiH3)(CO)4, in the gas", "The ions of Co(CO)4X, in the gas", "The ions of Co(SiH3)(CO)ₙ, in the gas", "Ions by the loss of SiH3 from M(SiH3)(CO)4, in the gas", "Ions by the loss of X from Co(CO)4X, in the gas", "Ions by the loss of SiH3 from Co(SiH3)(CO)ₙ, in the gas", "Ions by the loss of CO from M(SiH3)(CO)4, in the gas", "Ions by the loss of CO from Co(CO)4X, in the gas", "Ions by the loss of CO from Co(SiH3)(CO)ₙ, in the gas"], "method": {"program": "PySCF 2.15.1, with density fitting. Our own code converges most of its orbitals, by direct minimisation, moves the atoms, and does some of its sums in a faster order.", "structures": "Relaxed in ωB97X-D3(BJ) and def2-TZVP (def2-SVP on C and H past 12 atoms), with core potentials beyond Kr, and with diffuse s and p functions for an anion. Differences of its forces gave the harmonic vibrations. Hirshfeld's charges and spins rest on spherical, spin-restricted Hartree–Fock atoms in their ground configurations, with fractional fillings.", "search": "A neutral's shapes, conformers and spins were searched with the learned potential OrbMol-v2, and then with DFT. Each ion was relaxed in its likely spins, first in def2-SVP, from the neutral's structure, from forms that the potential proposed and, with up to 8 atoms, from stretched and bent ones. It's the lowest form that any start reached, even if its bonds changed. Other isomers weren't searched for, and may lie lower.", "energies": "Differences of single points on those structures, with all electrons and scalar relativity (X2C), in x2c-TZVPPall with diffuse s, p and d functions (on H, x2c-TZVPall with a diffuse s). Each electronic state is the lowest found in ωB97X-D3(BJ), and the other methods start from it. Open shells are unrestricted, and so is a singlet where that was found to lower it. The main method is ωB97M-V, whose VV10 term is added after convergence, and B2GP-PLYP is a double hybrid. Each species has the spin that is lowest in ωB97M-V, unless all three other functionals put another lower. PBE0, and r²SCAN more so, tend to spread a hole or an extra electron too widely, which makes such ions too stable. An anion counts only if it holds its electron, in ωB97M-V and at its own structure, since the energy of one that doesn't depends on the basis.", "shared_terms": "Every method's value includes the same spin–orbit shift, from two-component X2C with Boettger's screening, in a split-valence basis, with 30% exact and 70% non-collinear Slater exchange, whose spin part is scaled where a transition metal's spin would otherwise change. In tests that scaling itself lowered a state by up to 0.14 eV (2% of an ionisation energy), and which states had it isn't recorded. The shift can also miss much of a degenerate level's lowering, which matters most in small radicals of heavy metals. Adiabatic values and thresholds are for 0 K, with the same unscaled zero-point energies. Vertical ones have none. An affinity is positive where the anion lies below the neutral.", "neutrals_whose_search_was_refined_in_PBE0-D3(BJ)_in_dft": ["Co(SiH3)(CO)4", "Co(CO)4", "SiH3", "Co(SiH3)(CO)3", "CO"]}, "checks_against_measurements": ["On 24 measured vertical ionisation energies of transition metals' compounds (d⁰ and d¹⁰ halides and oxides, metallocenes and two carbonyls), ωB97M-V is off by a mean of 0.22 eV (2.3%), which passes the limit of 5% that was set beforehand, as do its trends. It had no case like this one, so this counts as unchecked.", "On 23 measured adiabatic ionisation energies of transition metals' compounds (small oxides, carbonyls, Cp compounds and three monofluorides), ωB97M-V is off by a mean of 0.22 eV (2.9%), which passes the limit of 5% that was set beforehand, as do its trends. It had no case like this one, so this counts as unchecked.", "On 36 measured adiabatic electron affinities of transition metals' compounds (mostly oxides and carbonyls, with only two halides), ωB97M-V is off by a mean of 0.20 eV (9.8%), which passes the limit of 12% that was set beforehand, as do its trends. It had no case like this one, so this counts as unchecked.", "On 14 measured vertical detachment energies (two thirds of them of metal halides' closed-shell anions), ωB97M-V is off by a mean of 0.13 eV (2.7%), but that is too few to judge. It gave no value for 1 more. Its mean signed error is -2.0%, and its largest is 0.22 eV. Its differences between related molecules are 17% off, and 5 of the 5 that are clearly not zero have the right sign. The other methods' mean errors are PBE0-D3(BJ) 11.1% on 14, r²SCAN-D4 15.0% on 14, B2GP-PLYP-D3(BJ) 5.4% on 14, CCSD(T) 1.2% on 14.", "On 16 measured thresholds of dissociative ionisation (of halomethanes, three hydrides and three carbonyls), ωB97M-V is off by a mean of 0.25 eV (2.1%), which passes the limit of 3% that was set beforehand, as do its trends. It had no case like this one, so this counts as unchecked.", "Vertical affinities and the other thresholds have no check of their own."], "check_of_the_search": "120 of these molecules, of up to 25 atoms, were drawn at random and calculated again from other starts, with twice the search. Of 63 main-group ones, 59 kept their ionisation energies and adiabatic affinity within 0.05 eV (about 0.5% of an ionisation energy), and in 1 a value changed by over 0.2 eV or only one search found the ion. Of 57 with a transition metal, 54 kept their ionisation energies and adiabatic affinity within 0.05 eV (about 0.5% of an ionisation energy), and in none a value changed by over 0.2 eV or only one search found the ion.", "check_in_a_second_code": "Psi4 1.11 repeated ωB97M-V's single points for 56 small molecules drawn at random, from its own first guess and with no search for the electronic state. Of 99 adiabatic ionisation energies and affinities, 88 agree within 0.02 eV (about 0.2% of an ionisation energy, or 1% of an affinity), and 9 differ by over 0.1 eV. In 8 of those Psi4's total energies are the higher, as they would be if it stopped in a higher state. The median difference is 0.3 meV. ", "doubts": ["Some of these results are doubtful; see the notes after them."], "ionisation": {"vertical_ionisation_energy": {"eV": {"ωB97M-V": 8.54, "PBE0-D3(BJ)": 8.69, "r²SCAN-D4": 9.02, "B2GP-PLYP-D3(BJ)": 10.37}, "agreement": "They agree on its sign, and span 1.83 eV (21% of ωB97M-V's).", "of_which_eV": {"spin–orbit": -0.01}}, "adiabatic_ionisation_energy": {"eV": {"ωB97M-V": 7.63, "PBE0-D3(BJ)": 7.89, "r²SCAN-D4": 8.41, "B2GP-PLYP-D3(BJ)": 10.02}, "agreement": "They agree on its sign, and span 2.39 eV (31% of ωB97M-V's).", "of_which_eV": {"zero-point": -0.04, "spin–orbit": 0.0}}, "the_ion's_relaxation_from_the_neutral's_structure_in_ωB97M-V_eV": -0.89, "the_orbital_that_is_emptied_in_ωB97M-V": {"percent_on": {"Co 3d": 65, "C 2p": 14, "O 2p": 11, "C 2s": 5}, "rms_radius_Å": 1.4, "without_that_electron_it_is_a": "doublet"}}, "attachment": {"vertical_electron_affinity": {"eV": {"ωB97M-V": 0.01, "PBE0-D3(BJ)": 0.27, "r²SCAN-D4": 0.3, "B2GP-PLYP-D3(BJ)": -1.63}, "agreement": "They disagree on its sign, and span 1.93 eV.", "of_which_eV": {"spin–orbit": 0.0}}, "adiabatic_electron_affinity": {"eV": {"ωB97M-V": 0.79, "PBE0-D3(BJ)": 1.01, "r²SCAN-D4": 1.15, "B2GP-PLYP-D3(BJ)": -0.7}, "agreement": "They disagree on its sign, and span 1.85 eV (234% of ωB97M-V's).", "of_which_eV": {"zero-point": 0.11, "spin–orbit": 0.0}}, "anion's_vertical_detachment_energy": {"eV": {"ωB97M-V": 1.75, "PBE0-D3(BJ)": 2.04, "r²SCAN-D4": 2.11, "B2GP-PLYP-D3(BJ)": 0.61}, "agreement": "They agree on its sign, and span 1.50 eV (86% of ωB97M-V's).", "of_which_eV": {"spin–orbit": 0.0}}, "the_ion's_relaxation_from_the_neutral's_structure_in_ωB97M-V_eV": -0.67, "the_extra_electron's_orbital_in_the_relaxed_anion_in_ωB97M-V": {"percent_on": {"C 2p": 32, "Co 3d": 23, "O 2p": 18, "Si 3p": 10, "C 2s": 8, "beyond the free atoms' filled and partly filled shells": 4}, "rms_radius_Å": 2.2, "without_that_electron_it_is_a": "singlet"}}, "breaking": {"a_threshold_is": "The least energy that an electron has to bring, for two parts at rest in their lowest forms. An ion can appear later than that, since no barrier or rate of breaking is calculated, and attachment happens only at the molecule's resonances, which aren't calculated either. A negative threshold means that the step gives out energy. To break a bond into neutrals or an ion pair, an electron usually has to excite the molecule first, which can take several eV more than the energy given. Only the breaks that are listed were calculated, and another, such as one within a ligand or the loss of H2 or HX, may need less.", "breaks": [{"parts": [{"species": "Co(CO)4", "name": "tetracarbonylcobalt", "spins": {"Co(CO)4": "doublet", "Co(CO)4⁺": "triplet", "Co(CO)4⁻": "singlet"}, "in_ωB97M-V_eV": {"adiabatic ionisation energy": 7.02, "adiabatic electron affinity": 2.27}}, {"species": "SiH3", "name": "silyl radical", "spins": {"SiH3": "doublet", "SiH3⁺": "singlet", "SiH3⁻": "singlet"}, "in_ωB97M-V_eV": {"adiabatic ionisation energy": 7.97, "adiabatic electron affinity": 1.45}}], "thresholds": [{"bond dissociation energy at 0 K": "Co(SiH3)(CO)4 → Co(CO)4 + SiH3", "eV": {"ωB97M-V": 2.31, "PBE0-D3(BJ)": 2.3, "r²SCAN-D4": 2.5, "B2GP-PLYP-D3(BJ)": 4.43}, "agreement": "They agree on its sign, and span 2.13 eV (92% of ωB97M-V's).", "of_which_eV": {"zero-point": -0.18, "spin–orbit": 0.0}}, {"dissociative ionisation": "e⁻ + Co(SiH3)(CO)4 → Co(CO)4⁺ + SiH3 + 2 e⁻", "eV": {"ωB97M-V": 9.32, "PBE0-D3(BJ)": 9.71, "r²SCAN-D4": 10.6, "B2GP-PLYP-D3(BJ)": 12.05}, "agreement": "They agree on its sign, and span 2.73 eV (29% of ωB97M-V's).", "of_which_eV": {"zero-point": -0.22, "spin–orbit": 0.0}, "dissociation_energy_of_Co(SiH3)(CO)4⁺_into_these_in_ωB97M-V_eV": 1.7}, {"dissociative ionisation": "e⁻ + Co(SiH3)(CO)4 → Co(CO)4 + SiH3⁺ + 2 e⁻", "eV": {"ωB97M-V": 10.28, "PBE0-D3(BJ)": 10.52, "r²SCAN-D4": 10.84, "B2GP-PLYP-D3(BJ)": 12.44}, "agreement": "They agree on its sign, and span 2.16 eV (21% of ωB97M-V's).", "of_which_eV": {"zero-point": -0.16, "spin–orbit": 0.0}, "dissociation_energy_of_Co(SiH3)(CO)4⁺_into_these_in_ωB97M-V_eV": 2.66}, {"dissociative attachment": "e⁻ + Co(SiH3)(CO)4 → Co(CO)4⁻ + SiH3", "eV": {"ωB97M-V": 0.03, "PBE0-D3(BJ)": -0.24, "r²SCAN-D4": -0.55, "B2GP-PLYP-D3(BJ)": -1.9}, "agreement": "They leave its sign open, as one is within 0.05 eV of zero, and span 1.93 eV.", "of_which_eV": {"zero-point": -0.15, "spin–orbit": 0.0}, "dissociation_energy_of_Co(SiH3)(CO)4⁻_into_these_in_ωB97M-V_eV": 0.82}, {"dissociative attachment": "e⁻ + Co(SiH3)(CO)4 → Co(CO)4 + SiH3⁻", "eV": {"ωB97M-V": 0.86, "PBE0-D3(BJ)": 0.98, "r²SCAN-D4": 1.23, "B2GP-PLYP-D3(BJ)": 3.18}, "agreement": "They agree on its sign, and span 2.32 eV (270% of ωB97M-V's).", "of_which_eV": {"zero-point": -0.24, "spin–orbit": 0.0}, "dissociation_energy_of_Co(SiH3)(CO)4⁻_into_these_in_ωB97M-V_eV": 1.65}, {"ion pair": "e⁻ + Co(SiH3)(CO)4 → Co(CO)4⁺ + SiH3⁻ + e⁻", "eV": {"ωB97M-V": 7.88, "PBE0-D3(BJ)": 8.4, "r²SCAN-D4": 9.33, "B2GP-PLYP-D3(BJ)": 10.81}, "agreement": "They agree on its sign, and span 2.93 eV (37% of ωB97M-V's).", "of_which_eV": {"zero-point": -0.27, "spin–orbit": 0.0}}]}, {"parts": [{"species": "Co(SiH3)(CO)3", "name": "tricarbonyl(silyl)cobalt", "spins": {"Co(SiH3)(CO)3": "singlet", "Co(SiH3)(CO)3⁺": "doublet", "Co(SiH3)(CO)3⁻": "doublet"}, "in_ωB97M-V_eV": {"adiabatic ionisation energy, to Co(SiH3)(CO)3⁺ (rearranged)": 7.13, "adiabatic electron affinity, to Co(SiH3)(CO)3⁻ (rearranged)": 2.07}, "notes": ["Co(SiH3)(CO)3 has 1 further Co–H contact at a bonding distance (1.79 Å).", "Co(SiH3)(CO)3⁺ has 1 stretched or broken Co–H bond (3.02 Å).", "In the search's def2-SVP, the lowest form with the neutral's bonds is a doublet 0.1 eV higher, which may not be a minimum.", "Co(SiH3)(CO)3⁻ has 1 stretched or broken Co–H bond (3.23 Å).", "In the search's def2-SVP, the lowest form with the neutral's bonds is a doublet 0.6 eV higher, which may not be a minimum."]}, {"species": "CO", "name": "carbon monoxide", "spins": {"CO": "singlet", "CO⁺": "doublet"}, "in_ωB97M-V_eV": {"adiabatic ionisation energy": 14.21}, "notes": ["No form of CO⁻ was found that holds its electron and lies less than 1 eV above CO, in ωB97X-D3(BJ) and without zero-point energy."]}], "thresholds": [{"bond dissociation energy at 0 K": "Co(SiH3)(CO)4 → Co(SiH3)(CO)3 + CO", "eV": {"ωB97M-V": 1.39, "PBE0-D3(BJ)": 1.6, "r²SCAN-D4": 1.74, "B2GP-PLYP-D3(BJ)": 2.04}, "agreement": "They agree on its sign, and span 0.65 eV (47% of ωB97M-V's).", "of_which_eV": {"zero-point": -0.12, "spin–orbit": 0.0}}, {"dissociative ionisation": "e⁻ + Co(SiH3)(CO)4 → Co(SiH3)(CO)3⁺ (rearranged) + CO + 2 e⁻", "eV": {"ωB97M-V": 8.52, "PBE0-D3(BJ)": 8.95, "r²SCAN-D4": 9.73, "B2GP-PLYP-D3(BJ)": 11.24}, "agreement": "They agree on its sign, and span 2.72 eV (32% of ωB97M-V's).", "of_which_eV": {"zero-point": -0.13, "spin–orbit": 0.0}, "dissociation_energy_of_Co(SiH3)(CO)4⁺_into_these_in_ωB97M-V_eV": 0.89}, {"dissociative ionisation": "e⁻ + Co(SiH3)(CO)4 → Co(SiH3)(CO)3 + CO⁺ + 2 e⁻", "eV": {"ωB97M-V": 15.6, "PBE0-D3(BJ)": 15.57, "r²SCAN-D4": 15.57, "B2GP-PLYP-D3(BJ)": 16.07}, "agreement": "They agree on its sign, and span 0.50 eV (3% of ωB97M-V's).", "of_which_eV": {"zero-point": -0.12, "spin–orbit": 0.0}, "dissociation_energy_of_Co(SiH3)(CO)4⁺_into_these_in_ωB97M-V_eV": 7.98}, {"dissociative attachment": "e⁻ + Co(SiH3)(CO)4 → Co(SiH3)(CO)3⁻ (rearranged) + CO", "eV": {"ωB97M-V": -0.68, "PBE0-D3(BJ)": -0.64, "r²SCAN-D4": -0.61, "B2GP-PLYP-D3(BJ)": 1.43}, "agreement": "They disagree on its sign, and span 2.11 eV (310% of ωB97M-V's).", "of_which_eV": {"zero-point": -0.16, "spin–orbit": 0.0}, "dissociation_energy_of_Co(SiH3)(CO)4⁻_into_these_in_ωB97M-V_eV": 0.11}, {"ion pair": "e⁻ + Co(SiH3)(CO)4 → Co(SiH3)(CO)3⁻ (rearranged) + CO⁺ + e⁻", "eV": {"ωB97M-V": 13.54, "PBE0-D3(BJ)": 13.34, "r²SCAN-D4": 13.23, "B2GP-PLYP-D3(BJ)": 15.46}, "agreement": "They agree on its sign, and span 2.23 eV (16% of ωB97M-V's).", "of_which_eV": {"zero-point": -0.16, "spin–orbit": 0.0}}]}], "notes": ["In ωB97M-V the lowest dissociative ionisation here is e⁻ + Co(SiH3)(CO)4 → Co(SiH3)(CO)3⁺ (rearranged) + CO + 2 e⁻, at 8.52 eV. It's the lowest in the other methods too.", "Of the thresholds given, the lowest whose ion keeps its own bonds is e⁻ + Co(SiH3)(CO)4 → Co(CO)4⁺ + SiH3 + 2 e⁻, at 9.32 eV.", "In ωB97M-V the lowest dissociative attachment here is e⁻ + Co(SiH3)(CO)4 → Co(SiH3)(CO)3⁻ (rearranged) + CO, at -0.68 eV. Another is lower in B2GP-PLYP-D3(BJ).", "Of the thresholds given, the lowest whose ion keeps its own bonds is e⁻ + Co(SiH3)(CO)4 → Co(CO)4⁻ + SiH3, at 0.03 eV."]}, "structures": [{"species": "Co(SiH3)(CO)4", "spin": "singlet", "in_ωB97X-D3(BJ)": {"parts": [{"part": "Co", "count": 1, "Hirshfeld_charge_e": -0.09}, {"part": "SiH3", "count": 1, "distances_Å": {"Co–Si": 2.3}, "Hirshfeld_charge_e": -0.02}, {"part": "CO", "count": 3, "distances_Å": {"Co–C": 1.791}, "Hirshfeld_charge_e": 0.02}, {"part": "CO", "count": 1, "distances_Å": {"Co–C": 1.806}, "Hirshfeld_charge_e": 0.05}], "angles_degrees": {"C–Co–C": [98, 118], "C–Co–Si": [82, 180]}, "zero_point_energy_eV": 1.639, "atoms_Å": "Co 0.000 0.000 0.000; Si 0.425 1.214 1.906; H 1.559 2.155 1.704; H 0.774 0.324 3.045; H -0.761 2.017 2.308; C -0.269 1.630 -0.690; O -0.437 2.669 -1.129; C -1.280 -0.713 1.030; O -2.094 -1.165 1.688; C 1.689 -0.541 0.252; O 2.764 -0.883 0.416; C -0.340 -0.952 -1.497; O -0.556 -1.549 -2.439"}}, {"species": "Co(SiH3)(CO)4⁺", "spin": "doublet", "⟨S²⟩_in_ωB97M-V": 0.79, "spins_relaxed": ["doublet", "quartet"], "starts_relaxed": {"by the learned potential": 36, "by DFT": 3}, "in_ωB97X-D3(BJ)": {"parts": [{"part": "Co", "count": 1, "Hirshfeld_charge_e": 0.06, "Hirshfeld_spin": 1.01}, {"part": "SiH3", "count": 1, "distances_Å": {"Co–Si": 2.376}, "Hirshfeld_charge_e": 0.16, "Hirshfeld_spin": -0.07}, {"part": "CO", "count": 1, "distances_Å": {"Co–C": 1.948}, "Hirshfeld_charge_e": 0.19, "Hirshfeld_spin": 0.02}, {"part": "CO", "count": 2, "distances_Å": {"Co–C": 1.867}, "Hirshfeld_charge_e": 0.19, "Hirshfeld_spin": 0.01}, {"part": "CO", "count": 1, "distances_Å": {"Co–C": 1.922}, "Hirshfeld_charge_e": 0.2, "Hirshfeld_spin": 0.01}], "angles_degrees": {"C–Co–C": [97, 98, 99, 154], "C–Co–Si": [80, 90, 173]}, "zero_point_energy_eV": 1.599, "atoms_Å": "Co 0.000 0.000 0.000; Si 0.469 1.125 2.040; H 1.619 2.027 1.815; H 0.780 0.048 3.005; H -0.732 1.896 2.428; C -0.314 1.719 -0.860; O -0.483 2.733 -1.314; C -1.650 -0.188 0.855; O -2.657 -0.307 1.344; C 1.867 0.002 -0.058; O 2.991 0.000 -0.122; C -0.342 -1.105 -1.535; O -0.548 -1.738 -2.439"}}, {"species": "Co(SiH3)(CO)4⁻", "spin": "doublet", "⟨S²⟩_in_ωB97M-V": 0.78, "starts_relaxed": {"by the learned potential": 18, "by DFT": 3}, "in_ωB97X-D3(BJ)": {"parts": [{"part": "Co", "count": 1, "Hirshfeld_charge_e": -0.16, "Hirshfeld_spin": 0.45}, {"part": "SiH3", "count": 1, "distances_Å": {"Co–Si": 2.291}, "Hirshfeld_charge_e": -0.23, "Hirshfeld_spin": 0.04}, {"part": "CO", "count": 1, "distances_Å": {"Co–C": 1.793}, "Hirshfeld_charge_e": -0.12, "Hirshfeld_spin": 0.04}, {"part": "CO", "count": 2, "distances_Å": {"Co–C": 1.762}, "Hirshfeld_charge_e": -0.14, "Hirshfeld_spin": 0.02}, {"part": "CO", "count": 1, "distances_Å": {"Co–C": 2.035}, "Hirshfeld_charge_e": -0.21, "Hirshfeld_spin": 0.44}], "angles_degrees": {"C–Co–C": [91, 99, 119, 120], "C–Co–Si": [86, 174]}, "zero_point_energy_eV": 1.53, "atoms_Å": "Co 0.000 0.000 0.000; Si 0.604 1.560 1.565; H 1.422 2.711 1.044; H 1.435 1.046 2.709; H -0.540 2.250 2.261; C -0.835 1.342 -0.847; O -1.335 2.278 -1.303; C -0.810 -0.829 1.328; O -1.301 -1.324 2.251; C 1.730 -0.237 -0.238; O 2.878 -0.348 -0.326; C -0.433 -1.523 -1.278; O -0.189 -2.663 -1.310"}}], "notes_on_the_results": {"doubts": ["ωB97M-V lies 0.52 eV outside the other functionals' range for e⁻ + Co(SiH3)(CO)4 → Co(CO)4⁺ + SiH3⁻ + e⁻ (and over 0.3 eV for 2 more thresholds), so the main value is unsure. In smaller compounds of transition metals where it did so, CCSD(T) usually lay towards the others.", "The double hybrid lies 2.04 eV outside the other functionals' range for e⁻ + Co(SiH3)(CO)4 → Co(SiH3)(CO)3⁻ (rearranged) + CO (and over 0.6 eV for the anion's vertical detachment energy, the vertical ionisation energy, the adiabatic electron affinity, the adiabatic ionisation energy, the vertical electron affinity and 8 more thresholds). Either side may be wrong, as where one determinant describes a species badly.", "In the reference determinant of B2GP-PLYP-D3(BJ), Co(SiH3)(CO)4⁺ is a mixture of spins (⟨S²⟩ is 1.11, against 0.75 for a pure doublet), which makes B2GP-PLYP-D3(BJ) less sure.", "In the reference determinant of B2GP-PLYP-D3(BJ), Co(SiH3)(CO)4⁻ is a mixture of spins (⟨S²⟩ is 1.32, against 0.75 for a pure doublet), which makes B2GP-PLYP-D3(BJ) less sure.", "In the reference determinant of B2GP-PLYP-D3(BJ), Co(CO)4 is a mixture of spins (⟨S²⟩ is 1.35, against 0.75 for a pure doublet), which makes B2GP-PLYP-D3(BJ) less sure.", "The methods disagree on the spin of Co(CO)4⁺: the singlet is lower in B2GP-PLYP-D3(BJ), by up to 0.09 eV. The relaxed Co(CO)4⁺ is taken as the triplet in every method.", "In the reference determinant of B2GP-PLYP-D3(BJ), Co(SiH3)(CO)3⁺ is a mixture of spins (⟨S²⟩ is 1.08, against 0.75 for a pure doublet), which makes B2GP-PLYP-D3(BJ) less sure.", "In the reference determinant of B2GP-PLYP-D3(BJ), Co(SiH3)(CO)3⁻ is a mixture of spins (⟨S²⟩ is 1.33, against 0.75 for a pure doublet), which makes B2GP-PLYP-D3(BJ) less sure.", "In the reference determinant of B2GP-PLYP-D3(BJ), Co(SiH3)(CO)4⁺ at the neutral's structure is a mixture of spins (⟨S²⟩ is 0.93, against 0.75 for a pure doublet), which makes B2GP-PLYP-D3(BJ) less sure.", "In the reference determinant of B2GP-PLYP-D3(BJ), Co(SiH3)(CO)4⁻ at the neutral's structure is a mixture of spins (⟨S²⟩ is 1.45, against 0.75 for a pure doublet), which makes B2GP-PLYP-D3(BJ) less sure."]}, "run_times": ["ωB97X-D3(BJ) relaxations of a neutral species, with its vibrations, and its single points in four functionals and with spin–orbit coupling, and its ions at that structure, its Hartree–Fock orbitals and its dipole in small fields, in PySCF, 3 runs (9 to 13 atoms): 1,378 to 2,097 s each on 8 vCPUs (AMD EPYC).", "search over the ions' shapes, conformers and spins, with the learned potential OrbMol-v2, 4 runs (4 to 13 atoms): 14 to 96 s each on 4 vCPUs (AMD EPYC).", "ωB97X-D3(BJ) relaxations of a cation, with its vibrations, and its single points in four functionals and with spin–orbit coupling, in PySCF, 3 runs (9 to 13 atoms): 1,417 to 2,205 s each on 8 vCPUs (AMD EPYC, Intel Xeon).", "ωB97X-D3(BJ) relaxations of an anion, with its vibrations, and its single points in four functionals and with spin–orbit coupling, in PySCF, 3 runs (9 to 13 atoms): 1,157 to 2,565 s each on 8 vCPUs (AMD EPYC, Intel Xeon).", "ωB97X-D3(BJ) relaxations of a neutral species, with its vibrations, and its single points in four functionals and with spin–orbit coupling, and its ions at that structure, its Hartree–Fock orbitals and its dipole in small fields, in PySCF, 2 runs (2 to 4 atoms): 21 to 38 s each on 4 vCPUs (AMD EPYC, Intel Xeon).", "ωB97X-D3(BJ) relaxations of a cation, with its vibrations, and its single points in four functionals and with spin–orbit coupling, in PySCF, 2 runs (2 to 4 atoms): 26 to 35 s each on 4 vCPUs (AMD EPYC).", "ωB97X-D3(BJ) relaxations of an anion, with its vibrations, and its single points in four functionals and with spin–orbit coupling, in PySCF (4 atoms): 55 s on 4 vCPUs (AMD EPYC).", "ωB97X-D3(BJ) relaxations of an anion, in PySCF (2 atoms): 14 s on 4 vCPUs (AMD EPYC)."]}